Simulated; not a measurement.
{"material": "amorphous Lu₀.₅Sr₀.₅O₀.₉₁N₀.₂₃ on 4H-SiC", "family": "amorphous insulators on GaN and silicon carbide", "design": {"channel": "4H-SiC", "host": "Lu", "guest": "Sr", "share": 0.5, "nitrogen": 0.2}, "what": "one cell of amorphous Lu₀.₅Sr₀.₅O₀.₉₁N₀.₂₃", "formula": "Lu23Sr23N11O41", "method": "Quenched from the melt with the learned potential PET-MAD, which also gave the vibrations, and relaxed with its cell in r²SCAN (our DFT code). The gap with vibrations is from one snapshot, so its difference from the gap at rest is noisy. A gap is at Γ. It passes over one filled level for every 20 anions, and up to as many empty ones that are spread over fewer than ten atoms. The optical permittivity is from r²SCAN in VASP.", "check_against_measurements": {"summary": "Barriers for holes were compared with 18 photoemission values from three groups, mostly of simple oxides on GaN. A change of insulator within one group's values was 0.63 eV off, against 1.03 eV for predicting no change, but among the metal oxides alone it was hardly better than predicting no change. Barriers for electrons failed the same check (1.6 eV off, no better than no change), and oxynitrides, the interface's own dipole and the other properties are unchecked.", "properties": {"barrier for holes": {"bar": "missed, with an error in a change of 0.63 eV, where 0.5 was allowed and predicting no change gives 1.03", "least_change_taken_as_resolved": "0.65 eV"}}, "failed": {"barrier for electrons": "an error in a change of 1.63 eV, against a bar of 0.50 and 1.60 for predicting no change"}}, "known_limit": "Against 12 measured cases on GaN and SiC, ten of this method's conduction edges were within about 0.8 eV, as often high as low. MgO's was about 3 eV too low, and that of an oxide of Al and Ti 1.5 eV too high. So a change in the barrier for electrons between insulators was no better than predicting none.", "caveats": ["By our own rule, a cell is partly crystallised if its cations' strongest Bragg peak is over half a perfect crystal's. Glassy ones have 0.15 to 0.4 of it, and some lie between.", "The hybrid's gaps of these glasses can miss those of real films by about 2 eV either way. Silica's is 9.9 eV against a measured 8.9 (Afanas'ev and Stesmans, 2000), and MgO's barriers on GaN are 2.3 eV for holes and 0.1 for electrons, against a measured 1.2 and 2.8 (Supardan and colleagues, 2019)."], "quench_ps": 13.8, "partly_crystallised": false, "density_g_cm3": 6.499, "optical_permittivity_zz": 3.88, "gap_ev": {"r2scan": 1.28, "hse06": 1.981, "dielectric_dependent_pbe0": 2.741, "dielectric_dependent_pbe0_with_vibrations": 2.456}, "cations": {"Lu": {"anions_around": 5.174, "median_bond_angstrom": 2.21}, "Sr": {"anions_around": 5.478, "median_bond_angstrom": 2.562}}, "largest_force_left_ev_angstrom": 0.019, "structure_from_learned_potential": {"lattice_angstrom": [[12.194, 0.0, 0.0], [0.0, 12.194, 0.0], [0.0, 0.0, 12.194]], "sites_fractional": [["Lu", 0.2271, 0.5339, 0.358], ["O", 0.0617, 0.7874, 0.6372], ["N", 0.5177, 0.7592, 0.5935], ["Sr", 0.4808, 0.3061, 0.0097], ["Lu", 0.1527, 0.4521, 0.9094], ["Lu", 0.7602, 0.1785, 0.3325], ["Sr", 0.6792, 0.6502, 0.4914], ["Lu", 0.2452, 0.26, 0.1481], ["O", 0.9157, 0.2978, 0.5761], ["N", 0.2831, 0.3593, 0.0014], ["O", 0.7, 0.8502, 0.0869], ["Lu", 0.397, 0.8534, 0.7074], ["O", 0.665, 0.238, 0.4708], ["Sr", 0.2312, 0.1712, 0.8845], ["N", 0.9329, 0.9622, 0.1178], ["Sr", 0.4387, 0.8902, 0.4237], ["Lu", 0.9197, 0.9244, 0.5322], ["O", 0.2357, 0.9122, 0.3563], ["Lu", 0.1483, 0.8239, 0.4822], ["Sr", 0.1096, 0.7691, 0.219], ["O", 0.4126, 0.0832, 0.4781], ["O", 0.1937, 0.864, 0.0642], ["Sr", 0.016, 0.0564, 0.2986], ["O", 0.0158, 0.8556, 0.8731], ["Sr", 0.9103, 0.6661, 0.3825], ["Lu", 0.6528, 0.8359, 0.6792], ["Sr", 0.0596, 0.1762, 0.6575], ["O", 0.2468, 0.1717, 0.6078], ["Sr", 0.3845, 0.2659, 0.3666], ["Lu", 0.1562, 0.9215, 0.7324], ["Lu", 0.7759, 0.0349, 0.0523], ["O", 0.4957, 0.5018, 0.0474], ["Sr", 0.6903, 0.5625, 0.8927], ["O", 0.0083, 0.4162, 0.0059], ["Lu", 0.4058, 0.0917, 0.6598], ["Lu", 0.2367, 0.0613, 0.4727], ["O", 0.7991, 0.7997, 0.581], ["Lu", 0.9558, 0.5403, 0.113], ["O", 0.0378, 0.5438, 0.2816], ["N", 0.1429, 0.1302, 0.0776], ["Lu", 0.5347, 0.0603, 0.1587], ["O", 0.2511, 0.6015, 0.992], ["O", 0.6146, 0.4793, 0.5905], ["O", 0.7982, 0.5887, 0.0566], ["O", 0.1205, 0.3267, 0.7902], ["Sr", 0.4275, 0.5776, 0.5637], ["Lu", 0.7913, 0.4339, 0.6256], ["Sr", 0.4051, 0.6175, 0.8727], ["O", 0.8312, 0.5105, 0.7696], ["N", 0.2586, 0.7697, 0.7917], ["Sr", 0.2812, 0.356, 0.655], ["Sr", 0.9096, 0.6971, 0.7329], ["Sr", 0.9705, 0.3857, 0.4034], ["O", 0.0807, 0.058, 0.8258], ["Sr", 0.9077, 0.3332, 0.8386], ["Lu", 0.907, 0.0206, 0.8327], ["N", 0.41, 0.1925, 0.1639], ["N", 0.6985, 0.082, 0.2106], ["O", 0.0248, 0.6826, 0.0642], ["Sr", 0.3697, 0.7803, 0.1149], ["N", 0.9935, 0.8465, 0.3862], ["O", 0.0828, 0.6013, 0.8173], ["O", 0.2096, 0.6554, 0.495], ["O", 0.2995, 0.6357, 0.2381], ["O", 0.325, 0.4331, 0.4704], ["Lu", 0.142, 0.7308, 0.9318], ["O", 0.2046, 0.1601, 0.3322], ["Lu", 0.1837, 0.6514, 0.6845], ["Lu", 0.5782, 0.3119, 0.6066], ["O", 0.8526, 0.5255, 0.4958], ["Lu", 0.6094, 0.8719, 0.936], ["N", 0.7153, 0.2768, 0.7002], ["Lu", 0.7964, 0.1745, 0.5795], ["O", 0.8718, 0.0464, 0.6683], ["O", 0.4536, 0.2487, 0.7117], ["O", 0.4549, 0.9203, 0.2216], ["Sr", 0.6501, 0.1216, 0.8245], ["O", 0.768, 0.9422, 0.8906], ["O", 0.3138, 0.5375, 0.7165], ["Sr", 0.2781, 0.0177, 0.198], ["O", 0.0859, 0.9989, 0.5567], ["O", 0.3066, 0.0096, 0.7774], ["O", 0.2905, 0.9048, 0.5794], ["N", 0.543, 0.9663, 0.7342], ["Sr", 0.9647, 0.234, 0.0885], ["O", 0.8419, 0.0569, 0.4323], ["N", 0.8524, 0.1564, 0.9361], ["Lu", 0.3318, 0.5039, 0.1111], ["O", 0.586, 0.0451, 0.9951], ["O", 0.5053, 0.7435, 0.9856], ["Lu", 0.0742, 0.9825, 0.0123], ["O", 0.6959, 0.7412, 0.8214], ["O", 0.2682, 0.4046, 0.2449], ["Sr", 0.8657, 0.7866, 0.0007], ["O", 0.9086, 0.2503, 0.2806], ["Sr", 0.7824, 0.8944, 0.2725], ["Sr", 0.6368, 0.6643, 0.1466], ["O", 0.7263, 0.7067, 0.3142]]}, "structure_after_r2scan": {"lattice_angstrom": [[11.986, 0.957, -0.709], [0.957, 11.949, 0.146], [-0.709, 0.146, 12.344]], "sites_fractional": [["Lu", 0.2221, 0.507, 0.3798], ["O", 0.0624, 0.8072, 0.6368], ["N", 0.5537, 0.7582, 0.5896], ["Sr", 0.5158, 0.3137, 0.0978], ["Lu", 0.155, 0.4534, 0.9149], ["Lu", 0.7228, 0.1835, 0.3152], ["Sr", 0.6938, 0.6387, 0.4803], ["Lu", 0.2427, 0.2955, 0.123], ["O", 0.8922, 0.2557, 0.5629], ["N", 0.3143, 0.4059, 0.0129], ["O", 0.6848, 0.8711, 0.0831], ["Lu", 0.4426, 0.8038, 0.7234], ["O", 0.614, 0.2333, 0.4457], ["Sr", 0.2774, 0.1444, 0.9009], ["N", 0.9467, 0.9726, 0.1382], ["Sr", 0.4236, 0.8751, 0.4177], ["Lu", 0.9131, 0.8968, 0.5347], ["O", 0.2145, 0.9245, 0.3653], ["Lu", 0.1522, 0.8157, 0.4785], ["Sr", 0.119, 0.7935, 0.2113], ["O", 0.3805, 0.0703, 0.4782], ["O", 0.1871, 0.8892, 0.0612], ["Sr", 0.9858, 0.0356, 0.3263], ["O", 0.9932, 0.8786, 0.8908], ["Sr", 0.9473, 0.6379, 0.4189], ["Lu", 0.6878, 0.8483, 0.668], ["Sr", 0.0756, 0.2035, 0.6645], ["O", 0.1683, 0.267, 0.5219], ["Sr", 0.4029, 0.2425, 0.3674], ["Lu", 0.1542, 0.9389, 0.7208], ["Lu", 0.7862, 0.0507, 0.0564], ["O", 0.5146, 0.5184, 0.1266], ["Sr", 0.7125, 0.5839, 0.866], ["O", 0.0502, 0.409, 0.0381], ["Lu", 0.4153, 0.0817, 0.6505], ["Lu", 0.1989, 0.0981, 0.46], ["O", 0.8156, 0.7698, 0.5614], ["Lu", 0.9794, 0.544, 0.1264], ["O", 0.0433, 0.5054, 0.2982], ["N", 0.1433, 0.161, 0.0441], ["Lu", 0.5193, 0.0341, 0.1429], ["O", 0.2928, 0.6651, 0.0396], ["O", 0.6224, 0.4799, 0.5705], ["O", 0.8129, 0.596, 0.0487], ["O", 0.1537, 0.3258, 0.802], ["Sr", 0.4257, 0.6021, 0.5463], ["Lu", 0.7938, 0.4004, 0.6354], ["Sr", 0.4091, 0.5757, 0.9129], ["O", 0.8569, 0.4641, 0.7834], ["N", 0.2635, 0.8, 0.8212], ["Sr", 0.2776, 0.3813, 0.6516], ["Sr", 0.9292, 0.6348, 0.7061], ["Sr", 0.9794, 0.3474, 0.4188], ["O", 0.05, 0.0696, 0.8059], ["Sr", 0.9665, 0.2899, 0.8849], ["Lu", 0.8806, 0.0201, 0.8151], ["N", 0.3953, 0.1774, 0.1743], ["N", 0.6616, 0.1337, 0.1601], ["O", 0.0454, 0.6763, 0.0657], ["Sr", 0.3768, 0.834, 0.028], ["N", 0.9844, 0.8297, 0.3869], ["O", 0.1239, 0.61, 0.8225], ["O", 0.1751, 0.6163, 0.5186], ["O", 0.2845, 0.6362, 0.3031], ["O", 0.3759, 0.4138, 0.4896], ["Lu", 0.1438, 0.7527, 0.9395], ["O", 0.1277, 0.1683, 0.3056], ["Lu", 0.2139, 0.6762, 0.6966], ["Lu", 0.5484, 0.3322, 0.5777], ["O", 0.8776, 0.5088, 0.5411], ["Lu", 0.5938, 0.9, 0.916], ["N", 0.7009, 0.2566, 0.6816], ["Lu", 0.7681, 0.1503, 0.562], ["O", 0.8042, 0.9919, 0.6529], ["O", 0.4527, 0.2426, 0.6919], ["O", 0.453, 0.9033, 0.2215], ["Sr", 0.627, 0.1675, 0.8197], ["O", 0.7388, 0.9781, 0.895], ["O", 0.3657, 0.5526, 0.7197], ["Sr", 0.2553, 0.0329, 0.201], ["O", 0.0845, 0.007, 0.5413], ["O", 0.2627, 0.0667, 0.7058], ["O", 0.3038, 0.795, 0.5958], ["N", 0.5341, 0.9519, 0.7402], ["Sr", 0.9791, 0.2417, 0.1465], ["O", 0.8032, 0.0383, 0.4135], ["N", 0.8675, 0.1477, 0.9499], ["Lu", 0.3443, 0.5409, 0.161], ["O", 0.4597, 0.0092, 0.9772], ["O", 0.5323, 0.7345, 0.896], ["Lu", 0.0496, 0.0206, 0.005], ["O", 0.7739, 0.7427, 0.8013], ["O", 0.2873, 0.4032, 0.2537], ["Sr", 0.8618, 0.7897, 0.987], ["O", 0.8665, 0.2482, 0.2945], ["Sr", 0.7867, 0.8753, 0.2736], ["Sr", 0.6527, 0.661, 0.1453], ["O", 0.758, 0.6862, 0.3091]]}, "run_times": ["r²SCAN and HSE06 on the channel's crystal in our DFT code (8 atoms): 8 s on 16 vCPUs (Intel Xeon).", "melt, quench and vibrations of the glass with PET-MAD, 6 runs (98 atoms): 769 to 1,859 s each on 4 vCPUs (AMD EPYC, Intel Xeon).", "r²SCAN relaxation of the glass in our DFT code, 6 runs (98 atoms): 240 to 735 s each on 16 vCPUs (AMD EPYC).", "levels of the glass in our DFT code, once with HSE06 and twice with dielectric-dependent PBE0, 6 runs (98 atoms): 498 to 1,019 s each on 16 vCPUs (AMD EPYC, Intel Xeon).", "melt and quench of the insulator on the channel with PET-MAD, 10 runs (273 atoms): 699 to 1,386 s each on 16 vCPUs (AMD EPYC, Intel Xeon).", "r²SCAN relaxation of the stack in our DFT code, 10 runs (369 atoms): 348 to 1,067 s each on 16 vCPUs (AMD EPYC, Intel Xeon)."]}